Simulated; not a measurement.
{"formula": "C9H18N4O6", "space_group": "P1", "property": "band gap", "method": {"name": "HSE06, without phonons or spin–orbit coupling, but for the values that name the coupling", "program": "dft", "known_error": "In our tests on crystals of molecules or rare-gas atoms, HSE06's gap was 2 to 4.6 eV narrower than our G₀W₀'s and 3.8 narrower than one measured band gap, though 0.3 above one edge of absorption."}, "notes": ["HSE06's band edges were sought on its k-mesh, at points where the ground state's bands lie at or near their edges, and where its own levels pointed to a narrower gap. So a place that symmetry doesn't fix is usually taken from those bands, and is only rough.", "Coordinates of k are in the reciprocal axes of the conventional cell."], "structure": {"cell": {"a": 5.317, "b": 6.51, "c": 10.011, "alpha": 70.14, "beta": 76.62, "gamma": 72.2}, "sites": [["C", "1a", 0, 0, 0], ["C", "1a", 0.0124, 0.497, 0.4966], ["C", "1a", 0.0837, 0.8409, 0.906], ["C", "1a", 0.1708, 0.2041, 0.1261], ["C", "1a", 0.2392, 0.0317, 0.0435], ["C", "1a", 0.53, 0.7433, 0.4716], ["C", "1a", 0.7329, 0.5868, 0.5688], ["C", "1a", 0.7865, 0.2276, 0.3203], ["C", "1a", 0.8396, 0.8049, 0.8693], ["H", "1a", 0.0501, 0.3634, 0.0671], ["H", "1a", 0.1444, 0.0143, 0.3462], ["H", "1a", 0.1553, 0.1078, 0.7233], ["H", "1a", 0.2098, 0.6799, 0.9598], ["H", "1a", 0.2531, 0.8636, 0.6919], ["H", "1a", 0.3558, 0.2357, 0.135], ["H", "1a", 0.3504, 0.8701, 0.1064], ["H", "1a", 0.3768, 0.0901, 0.9475], ["H", "1a", 0.44, 0.929, 0.7779], ["H", "1a", 0.4362, 0.4569, 0.2805], ["H", "1a", 0.5103, 0.2333, 0.5], ["H", "1a", 0.6526, 0.4444, 0.6391], ["H", "1a", 0.6839, 0.467, 0.1319], ["H", "1a", 0.7531, 0.6758, 0.6397], ["H", "1a", 0.8164, 0.7076, 0.3231], ["H", "1a", 0.8257, 0.0577, 0.5316], ["H", "1a", 0.8667, 0.9321, 0.0949], ["H", "1a", 0.8834, 0.1634, 0.9406], ["O", "1a", 0.0644, 0.5705, 0.3606], ["O", "1a", 0.1763, 0.3576, 0.5753], ["O", "1a", 0.298, 0.8202, 0.5202], ["O", "1a", 0.61, 0.7937, 0.3339], ["O", "1a", 0.7381, 0.6493, 0.9513], ["O", "1a", 0.7532, 0.9446, 0.7562], ["N", "1a", 0.0337, 0.1317, 0.2708], ["N", "1a", 0.2423, 0.9398, 0.7692], ["N", "1a", 0.6188, 0.3842, 0.2345], ["N", "1a", 0.6997, 0.1592, 0.4607]], "relaxed_in": "r²SCAN+rVV10", "starting_structure": "a measured one from the Crystallography Open Database"}, "values": {"band_gap_eV": 6.26, "gap_type": "indirect", "valence_top_at": "near k = (−0.27, 0.08, 0.28)", "conduction_bottom_at": "zone-boundary point k = (0, 0.5, 0.5)", "least_direct_gap_eV": 6.31, "least_direct_gap_at": "zone-boundary point k = (0, 0.5, 0.5)", "band_gap_with_spin_orbit_eV": 6.25}, "ground_state": {"method": "r²SCAN+rVV10", "program": "dft", "energy_above_hull_meV_per_atom": 102, "band_gap_eV": 5.03, "magnetic_order": "none"}, "notes_on_the_results": {"notes": ["The gap with spin–orbit coupling is HSE06's, less the 0.01 eV that the coupling takes from the gap in r²SCAN on this structure.", "The remaining notes are on the crystal's structure and ground state.", "Its volume ends 5% smaller and its cell's b ends 6% shorter than in the measured structure from which it began. The calculation leaves out thermal and zero-point expansion."]}, "run_times": {"this_property": ["HSE06 single point with band energies (37 atoms, 18 k-points, bands at 10 k-points): 26 s on 16 vCPUs (AMD EPYC).", "r²SCAN single point, 2 runs (37 atoms): 7 s (32 k-points) and 20 s (144 k-points) on 16 vCPUs (AMD EPYC).", "r²SCAN single point with band energies, 3 runs (37 atoms, 32 k-points): from 10 s (bands at 15 k-points) to 20 s (bands at 130 k-points) on 16 vCPUs (AMD EPYC), summing to 44 s.", "r²SCAN+SOC single point with band energies (37 atoms, 32 k-points, with a search for the band edges over many further k-points): 63 s on 16 vCPUs (AMD EPYC).", "Together these used 43 vCPU-minutes.", "Of these, the runs added for a study of the band edges with spin–orbit coupling (methods run: r²SCAN, r²SCAN+SOC) used 36 vCPU-minutes.", "A calculation may also rest on runs that weren't added for it."]}}